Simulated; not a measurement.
{"formula": "La8Sb4AsSe3", "space_group": "R-3m", "property": "electric field gradients and quadrupole couplings", "method": {"name": "r²SCAN+rVV10", "program": "dft", "known_error": "In our tests on 74 crystals, 83 quadrupole couplings of various elements lay typically 10% from the measured ones, and within 25% four times in five, though small ones can be far off."}, "notes": ["The gradients are for atoms at rest. Vzz is the tensor's principal value of largest size. A coupling is the size of eQVzz/h, for the isotope's tabulated quadrupole moment Q (Stone, IAEA, INDC(NDS)-0833, 2021). A site's number counts its element's sites in the structure's order.", "Spin–orbit coupling is left out, which can move the gradients at and beside Sb. In our tests it moved some heavy elements' by next to nothing, and Bi's in Bi₂Se₃ by over half."], "values": {"sites": {"La1": {"Vzz_1e21_V_per_m2": 1.0, "asymmetry": 0.0, "isotope": "139La", "quadrupole_coupling_size_MHz": 4.96, "highest_NQR_line_MHz": 1.06}, "La2": {"Vzz_1e21_V_per_m2": -3.8, "asymmetry": 0.27, "isotope": "139La", "quadrupole_coupling_size_MHz": 18.9, "highest_NQR_line_MHz": 4.02}, "Sb1": {"Vzz_1e21_V_per_m2": 2.04, "asymmetry": 0.0, "isotope": "121Sb", "quadrupole_coupling_size_MHz": 26.8, "highest_NQR_line_MHz": 8.03}, "Sb2": {"Vzz_1e21_V_per_m2": 1.59, "asymmetry": 0.37, "isotope": "121Sb", "quadrupole_coupling_size_MHz": 20.9, "highest_NQR_line_MHz": 6.12}, "As": {"Vzz_1e21_V_per_m2": -1.38, "asymmetry": 0.0, "Vzz_axis": "along c", "isotope": "75As", "quadrupole_coupling_size_MHz": 10.4, "highest_NQR_line_MHz": 5.2}, "Se": {"Vzz_1e21_V_per_m2": -1.91, "asymmetry": 0.67}}}, "structure": {"cell": {"a": 8.948, "c": 21.838}, "sites": [["La", "6c", 0, 0, 0.2474], ["La", "18h", 0.1647, 0.8353, 0.5797], ["Sb", "3a", 0, 0, 0], ["Sb", "9e", 0.5, 0, 0], ["As", "3b", 0, 0, 0.5], ["Se", "9d", 0.5, 0, 0.5]], "relaxed_in": "r²SCAN+rVV10", "starting_structure": "a calculated one from the Alexandria database"}, "ground_state": {"method": "r²SCAN+rVV10", "program": "dft", "energy_above_hull_meV_per_atom": 12, "magnetic_order": "none"}, "notes_on_the_results": {"notes": ["By Löwdin's projections, As's p orbital along the axis of Vzz holds 1.33 electrons, and the two across it 1.32 each on average. These counts move charge from anions to cations, so they compare only between sites with like neighbours, and to about 0.03 electron. In our tests an imbalance of under 0.2 electron followed the gradient poorly.", "At La1, La2, Sb1, Sb2 and Se, a coarser mesh of k-points may change the gradient by up to a quarter, or by 0.04 × 10²¹ V/m² where it is small."]}, "run_times": {"this_property": ["r²SCAN+rVV10 single point with electric field gradients, 2 runs (16 atoms): 23 s (6×6×6 k-mesh) and 24 s (7×7×7 k-mesh) on 16 vCPUs (AMD EPYC).", "r²SCAN+rVV10 single point (16 atoms, 432 k-points): 40 s on 16 vCPUs (AMD EPYC).", "Together these used 23 vCPU-minutes."]}}